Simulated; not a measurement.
{"material": "amorphous SiO₂/largely crystalline HfO₂ with an oxide layer of 75% Dy and 25% Cs", "family": "dipole layers between amorphous silica and largely crystalline hafnia", "design": {"dopant": "Dy", "codopant": "Cs", "share": 25}, "added_cations_1e14_per_cm2": {"Cs": 1.81, "Dy": 5.44}, "method": "Learned potentials made this structure. NEP89 quenched the two films, and PET-MAD relaxed them, and then, with every mass set to 25 u, melted the middle of the stack at 5000 K, held it at 3200 K for 4.5 ps, cooled it to 1400 K in 9 ps and then to 100 K, and relaxed it. r²SCAN in our DFT code at 500 eV (PAW, Γ point, dipole correction) then relaxed it for up to 12 steps, towards 0.12 eV/Å. Atoms tagged 0 stayed where the potentials put them, and those tagged 2 moved as one body. The undoped stacks' and crystalline oxides' values were calculated beforehand in our DFT code, with the same PAW files. A threshold shift is the vacuum step of a blank, which is the same stack with a layer of HfO₂, less this stack's. The learned potential is poor for open 4f shells, so it melted Y in place of Dy, and only the DFT relaxation tells the two apart. There Dy is trivalent, with its 4f electrons held in the core, so their levels are left out of the gap.", "check_against_measurements": "This method missed its check: for six elements, differences between mean shifts were 0.32 V off, where 0.25 was allowed and predicting no change gives 0.44. That supports a large change's direction, and not its size. The other quantities are unchecked. No measured shift was compared for Cs. Measured with Dy alone, in other stacks: about −0.25 V from a 1 nm cap, of which an unknown share reached the interface (Van Elshocht et al., Journal of Vacuum Science and Technology B 27, 209, 2009).", "limits": "There is no silicon channel, gate metal or fixed charge, and the layer was put at the interface by hand. The potentials have no explicit long-range electrostatics. PET-MAD's energies favour large dipoles more than r²SCAN's do, so it probably exaggerates differences between layers. The slab's free faces can set its gap. The melt's height is fixed by an assumed volume for each oxide, which the added thickness mostly repeats.", "note": "This is one small glass. Its step scatters from glass to glass by 0.6 to 1.2 V, depending on the layer, so only the mean of many is a prediction. A state's shares are as our DFT code divides it among the atoms, and another division would give other shares.", "caution": "Some of these results are doubtful; see the notes after them.", "zero_of_the_shifts": "The blank only adds HfO₂ to HfO₂, which should shift nothing, yet its vacuum step lies 0.26 ± 0.05 V from that of the stack with no layer, for an unknown cause. So the zero of these shifts is unsure by about that much, and those from the blank were mostly more negative than the measured ones.", "threshold_shift_of_all_cells_V": {"mean": -0.76, "standard_error": 0.079, "cells": 125, "mean_from_the_stack_with_no_layer": -0.489}, "r2SCAN": {"vacuum_step_hafnia_less_silica_eV": 0.388, "slab_gap_eV": 3.499, "highest_filled_state_shares": {"Si": 0.0, "O": 0.95, "Hf": 0.02, "Dy": 0.02, "Cs": 0.0}, "lowest_empty_state_shares": {"Si": 0.2, "O": 0.67, "Hf": 0.06, "Dy": 0.04, "Cs": 0.03}, "threshold_shift_V": -1.861, "largest_force_left_eV_per_angstrom": 0.068, "dopants": {"Cs": {"effective_coordination_number": 7.23, "oxygen_bond_angstrom": 3.223, "share_of_its_oxygens_on_Si": 0.71, "share_of_its_oxygens_on_Hf": 0.41}, "Dy": {"effective_coordination_number": 5.07, "oxygen_bond_angstrom": 2.251, "share_of_its_oxygens_on_Si": 0.27, "share_of_its_oxygens_on_Hf": 0.82}}, "Si_O_Si_bridges": 44, "oxygens_on_one_Si": 8, "O_O_bonds": 0}, "structure_from_the_learned_potentials": {"cell_angstrom": [10.5, 10.5, 30.0], "elements": "Si Si O O O O O Si O O Si O O O Si O O O Si O O Si Si O O O O Si O O O O Si O Si O Si O Si O O O O O Si O Si Si Si O O Si Si O O O O O O Si O O O O O Si O Si Si O Si O O O O Hf O Hf Hf Hf O O O O O O Hf Hf Hf O O O Hf Hf Hf O O O O O Hf O O O O Hf Hf O O Hf O Hf O O O Hf Hf O O O Hf Hf O O Hf O Hf Hf O Hf O Hf O O O O O O O O O O O O O Dy O O Dy Dy Cs Dy O O Dy O Cs O Dy O O O", "tags": "000111010100000011001001000110110001111011011111100000000101101100010110222122122112112112122112112122221111222212121212121111222122111111112222111111111111111111", "positions_angstrom": [[7.484, 8.54, 6.432], [7.099, 0.85, 6.421], [1.597, 6.34, 6.09], [6.836, 2.26, 14.38], [5.387, 5.043, 12.347], [5.046, 0.607, 14.81], [4.735, 9.194, 9.099], [0.516, 9.579, 10.476], [6.748, 2.186, 5.554], [0.548, 0.576, 11.169], [2.865, 2.581, 6.557], [6.34, 3.605, 7.665], [8.898, 7.745, 6.479], [1.711, 3.65, 6.12], [1.023, 4.974, 6.731], [5.766, 0.5, 7.32], [3.734, 6.02, 14.164], [8.401, 4.638, 12.726], [5.43, 6.338, 6.196], [4.28, 2.982, 5.917], [6.269, 2.72, 11.135], [6.027, 9.98, 8.571], [9.657, 0.68, 8.251], [10.185, 3.036, 11.679], [5.428, 6.012, 7.811], [2.886, 7.628, 8.047], [1.308, 4.886, 8.333], [4.61, 4.739, 13.755], [1.544, 6.45, 10.547], [9.919, 5.189, 6.54], [6.577, 0.32, 9.854], [0.138, 5.793, 12.577], [6.574, 5.019, 8.447], [10.076, 2.051, 9.045], [5.82, 3.424, 6.124], [1.858, 2.659, 10.405], [5.703, 1.222, 10.903], [5.642, 4.53, 15.039], [0.947, 7.066, 11.954], [6.456, 7.503, 5.766], [4.185, 1.353, 10.302], [9.829, 5.094, 10.247], [7.07, 8.876, 7.98], [1.943, 7.6, 13.105], [5.542, 4.162, 10.999], [6.505, 5.031, 10.041], [9.712, 4.621, 11.827], [6.375, 0.757, 13.848], [2.64, 7.185, 14.555], [3.097, 2.569, 8.156], [2.08, 8.963, 5.96], [1.762, 10.338, 6.791], [2.645, 7.499, 6.442], [8.332, 1.097, 7.44], [2.472, 10.2, 8.235], [7.482, 9.965, 5.62], [10.321, 6.966, 8.49], [2.097, 9.041, 10.256], [4.007, 6.961, 5.752], [0.543, 5.829, 9.426], [5.773, 0.506, 12.334], [2.395, 1.121, 6.036], [9.872, 9.902, 9.323], [4.126, 3.946, 10.231], [0.201, 0.15, 7.12], [9.241, 6.435, 7.369], [7.943, 5.784, 8.06], [0.357, 2.095, 10.536], [3.154, 8.936, 8.968], [0.013, 8.383, 11.501], [3.313, 2.627, 9.738], [5.884, 4.93, 5.468], [5.58, 4.119, 22.516], [5.582, 7.62, 22.509], [8.107, 0.626, 22.71], [2.35, 7.517, 19.797], [8.104, 7.624, 22.707], [4.323, 0.619, 24.093], [6.594, 1.95, 18.848], [9.573, 4.122, 24.105], [2.853, 7.616, 22.7], [2.975, 0.194, 17.105], [1.612, 2.443, 20.957], [0.332, 0.632, 22.512], [1.272, 5.119, 18.052], [4.296, 6.085, 20.457], [4.324, 4.117, 24.098], [10.088, 2.362, 17.484], [4.834, 2.548, 15.384], [5.613, 2.371, 24.473], [3.398, 4.016, 19.113], [0.329, 4.119, 22.522], [9.573, 7.622, 24.094], [5.069, 4.261, 20.386], [1.315, 4.098, 19.811], [3.174, 2.365, 24.528], [1.545, 9.208, 20.888], [1.431, 2.434, 18.325], [0.365, 9.374, 24.456], [9.312, 8.598, 16.809], [1.741, 9.37, 22.989], [0.331, 7.618, 22.511], [2.857, 0.622, 22.702], [3.174, 9.367, 24.514], [6.129, 7.502, 18.438], [1.052, 0.571, 20.401], [4.77, 0.087, 20.569], [1.614, 5.859, 20.758], [8.423, 5.877, 24.526], [9.576, 0.623, 24.096], [5.584, 0.629, 22.514], [1.737, 2.369, 23.002], [2.913, 0.52, 19.674], [5.613, 9.37, 24.46], [4.78, 2.175, 20.061], [6.989, 5.872, 22.998], [3.386, 1.922, 18.183], [8.105, 4.123, 22.719], [3.913, 3.295, 13.657], [3.175, 5.872, 24.524], [5.719, 7.557, 20.36], [6.992, 9.374, 22.997], [6.901, 5.799, 20.875], [5.342, 2.283, 17.307], [7.633, 7.473, 17.124], [7.248, 2.753, 20.652], [4.322, 7.617, 24.088], [1.737, 5.867, 23.001], [8.426, 9.373, 24.525], [8.123, 4.658, 19.72], [0.364, 5.874, 24.472], [6.989, 2.373, 23.004], [8.143, 1.646, 17.63], [9.82, 3.628, 19.364], [6.51, 9.382, 20.922], [6.607, 8.984, 16.321], [8.645, 6.116, 18.462], [9.631, 3.886, 16.276], [10.383, 0.393, 18.866], [0.93, 7.881, 18.449], [8.425, 2.372, 24.532], [5.613, 5.871, 24.465], [0.365, 2.369, 24.475], [2.854, 4.118, 22.716], [3.449, 7.278, 18.033], [3.156, 5.282, 17.143], [7.631, 10.297, 14.037], [8.112, 6.244, 15.67], [4.526, 9.049, 17.094], [8.268, 10.445, 16.089], [2.162, 0.551, 13.791], [0.873, 9.718, 17.341], [6.41, 4.171, 18.784], [4.048, 8.727, 20.253], [10.372, 6.215, 16.954], [10.32, 0.849, 16.15], [7.257, 7.734, 12.601], [5.624, 0.146, 18.76], [7.959, 4.245, 14.823], [3.196, 3.146, 16.376], [3.359, 8.435, 15.23], [1.638, 6.45, 15.604]]}, "structure_after_r2SCAN": {"cell_angstrom": [10.5, 10.5, 30.0], "elements": "Si Si O O O O O Si O O Si O O O Si O O O Si O O Si Si O O O O Si O O O O Si O Si O Si O Si O O O O O Si O Si Si Si O O Si Si O O O O O O Si O O O O O Si O Si Si O Si O O O O Hf O Hf Hf Hf O O O O O O Hf Hf Hf O O O Hf Hf Hf O O O O O Hf O O O O Hf Hf O O Hf O Hf O O O Hf Hf O O O Hf Hf O O Hf O Hf Hf O Hf O Hf O O O O O O O O O O O O O Dy O O Dy Dy Cs Dy O O Dy O Cs O Dy O O O", "tags": "000111010100000011001001000110110001111011011111100000000101101100010110222122122112112112122112112122221111222212121212121111222122111111112222111111111111111111", "positions_angstrom": [[7.484, 8.54, 6.432], [7.099, 0.85, 6.421], [1.597, 6.34, 6.09], [6.67, 1.898, 14.248], [5.332, 4.9, 12.387], [4.853, 0.25, 14.628], [4.735, 9.194, 9.099], [0.506, 9.544, 10.455], [6.748, 2.186, 5.554], [0.576, 0.538, 11.134], [2.865, 2.581, 6.557], [6.34, 3.605, 7.665], [8.898, 7.745, 6.479], [1.711, 3.65, 6.12], [1.023, 4.974, 6.731], [5.766, 0.5, 7.32], [3.521, 5.654, 14.16], [8.217, 4.404, 12.536], [5.43, 6.338, 6.196], [4.28, 2.982, 5.917], [6.248, 2.637, 11.135], [6.027, 9.98, 8.571], [9.657, 0.68, 8.251], [10.187, 2.983, 11.659], [5.428, 6.012, 7.811], [2.886, 7.628, 8.047], [1.308, 4.886, 8.333], [4.475, 4.443, 13.717], [1.457, 6.361, 10.567], [9.919, 5.189, 6.54], [6.61, 0.338, 9.802], [-0.152, 5.776, 12.488], [6.574, 5.019, 8.447], [10.076, 2.051, 9.045], [5.82, 3.424, 6.124], [1.859, 2.653, 10.389], [5.67, 1.156, 10.86], [5.458, 4.158, 15.015], [0.799, 6.977, 11.936], [6.456, 7.503, 5.766], [4.174, 1.307, 10.224], [9.758, 4.982, 10.146], [7.07, 8.876, 7.98], [1.806, 7.368, 13.11], [5.547, 4.089, 11.008], [6.494, 4.985, 10.043], [9.574, 4.514, 11.728], [6.21, 0.408, 13.73], [2.4, 6.795, 14.55], [3.097, 2.569, 8.156], [2.08, 8.963, 5.96], [1.762, 10.338, 6.791], [2.645, 7.499, 6.442], [8.332, 1.097, 7.44], [2.472, 10.2, 8.235], [7.482, 9.965, 5.62], [10.321, 6.966, 8.49], [2.082, 8.99, 10.235], [4.007, 6.961, 5.752], [0.488, 5.776, 9.416], [5.67, 0.294, 12.189], [2.395, 1.121, 6.036], [9.857, 9.888, 9.307], [4.139, 3.914, 10.214], [0.201, 0.15, 7.12], [9.241, 6.435, 7.369], [7.943, 5.784, 8.06], [0.376, 2.059, 10.527], [3.154, 8.936, 8.968], [-0.02, 8.356, 11.47], [3.314, 2.607, 9.736], [5.884, 4.93, 5.468], [5.228, 3.53, 22.333], [5.23, 7.031, 22.326], [7.756, 0.037, 22.527], [2.04, 6.93, 19.641], [7.753, 7.035, 22.524], [3.972, 0.03, 23.91], [6.302, 1.408, 18.695], [9.221, 3.533, 23.922], [2.502, 7.027, 22.517], [2.693, -0.334, 16.962], [1.262, 1.866, 20.766], [-0.019, 0.043, 22.329], [0.936, 4.56, 17.877], [3.939, 5.535, 20.302], [3.973, 3.528, 23.916], [9.791, 1.846, 17.306], [4.648, 2.165, 15.248], [5.261, 1.782, 24.29], [3.079, 3.467, 18.924], [-0.023, 3.531, 22.339], [9.222, 7.034, 23.911], [4.736, 3.718, 20.215], [0.996, 3.521, 19.628], [2.822, 1.776, 24.345], [1.242, 8.621, 20.697], [1.14, 1.905, 18.097], [0.013, 8.785, 24.273], [9.016, 8.072, 16.695], [1.39, 8.781, 22.806], [-0.021, 7.029, 22.328], [2.506, 0.034, 22.52], [2.823, 8.778, 24.331], [5.81, 6.96, 18.275], [0.728, -0.015, 20.239], [4.432, -0.458, 20.397], [1.27, 5.272, 20.58], [8.072, 5.289, 24.344], [9.225, 0.034, 23.914], [5.232, 0.041, 22.331], [1.386, 1.781, 22.819], [2.587, -0.015, 19.501], [5.261, 8.782, 24.278], [4.477, 1.625, 19.893], [6.638, 5.283, 22.815], [3.09, 1.371, 17.992], [7.753, 3.534, 22.536], [3.822, 3.003, 13.467], [2.823, 5.283, 24.342], [5.383, 6.988, 20.196], [6.64, 8.785, 22.814], [6.542, 5.222, 20.69], [5.051, 1.768, 17.154], [7.33, 6.949, 16.974], [6.958, 2.188, 20.474], [3.97, 7.028, 23.905], [1.385, 5.278, 22.818], [8.074, 8.784, 24.342], [7.809, 4.104, 19.56], [0.012, 5.285, 24.29], [6.637, 1.784, 22.821], [7.858, 1.112, 17.487], [9.502, 3.065, 19.164], [6.154, 8.805, 20.74], [6.302, 8.458, 16.181], [8.32, 5.576, 18.315], [9.353, 3.358, 16.082], [10.104, -0.166, 18.679], [0.635, 7.319, 18.268], [8.074, 1.783, 24.349], [5.261, 5.282, 24.282], [0.013, 1.78, 24.293], [2.502, 3.53, 22.533], [3.138, 6.65, 17.892], [2.802, 4.725, 16.965], [7.427, 9.907, 13.928], [7.898, 5.784, 15.505], [4.264, 8.474, 17.14], [7.98, 9.914, 16.011], [1.917, 0.221, 13.924], [0.629, 9.19, 17.166], [6.106, 3.615, 18.624], [3.737, 8.186, 19.943], [10.078, 5.777, 16.848], [10.042, 0.302, 15.998], [7.255, 7.385, 12.6], [5.319, -0.384, 18.596], [7.788, 3.83, 14.627], [2.923, 2.591, 16.139], [3.049, 8.02, 15.307], [1.328, 5.982, 15.451]]}, "notes_on_the_results": {"known_limit": "Where our DFT code holds a lanthanide's 4f shell in the core, it uses pslibrary's PAW files with an added f projector. That projector was set by agreement with VASP, so a repeat in VASP isn't wholly independent. "}, "run_times": ["melt and quench of 2 cells with the learned potential PET-MAD, 64 runs (162 atoms): 1,912 to 5,877 s each on 4 vCPUs (AMD EPYC, Intel Xeon).", "r²SCAN relaxation in our DFT code, 126 runs (162 atoms): 134 to 1,678 s each on 16 vCPUs (AMD EPYC, Intel Xeon).", "HSE06 single point in our DFT code, 4 runs (162 atoms): 499 to 772 s each on 16 vCPUs (AMD EPYC)."]}